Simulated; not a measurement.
{"material": "amorphous Al₅₈Zr₃₅Hf₇ oxide", "nominal_atomic_percent": {"Al": 21.4, "Hf": 2.58, "O": 63.1, "Zr": 12.92}, "how_its_cells_were_made": "The learned potential PET-MAD-S 1.6 cooled 6 melts of about 101 atoms (starting temperature 3400 to 4200 K) at 74 to 93 K/ps, with its pressure corrected to DFT's, to 45% of their starting temperature, and then to 300 K in a few ps. VASP, in r²SCAN+rVV10 without spin, then relaxed each glass's atoms and volume at 0 K. Springs kept the hot anions from pairing. So fast a quench leaves more disorder than a real glass has, and the composition may really crystallise or unmix.", "cell": "Number 6 of 6. One cell's values scatter about the glass's.", "atoms_in_the_cell": {"Al": 22, "Hf": 3, "O": 65, "Zr": 13}, "structure": {"method": "A learned potential's quench, last relaxed in r²SCAN+rVV10 by our DFT code.", "cubic_cell_side_angstrom": 10.566, "positions_angstrom": {"Al": [[6.46, 4.21, 9.11], [10.48, 4.26, 8.45], [9.25, 0.23, 5.97], [0.19, 0.09, 3.38], [0.48, 9.23, 0.5], [5.08, 1.3, 8.41], [1.35, 8.54, 8.57], [6.41, 7.26, 9.33], [3.95, 6.63, 3.27], [8.71, 9.76, 9.12], [0.85, 3.89, 1.71], [9.63, 7.81, 4.95], [1.12, 6.84, 2.79], [6.34, 1.84, 5.6], [7.84, 8.48, 6.91], [2.67, 9.86, 2.43], [3.91, 4.93, 0.98], [8.39, 1.98, 7.95], [3.65, 7.81, 10.33], [1.17, 5.93, 10.42], [7.08, 1.81, 10.43], [3.05, 4.09, 3.73]], "Hf": [[5.26, 9.89, 0.96], [6.82, 6.16, 3.01], [4.39, 8.69, 7.27]], "O": [[5.57, 0.8, 10.28], [3.63, 4.76, 7.26], [10.42, 9.47, 4.94], [4.12, 3.58, 2.13], [6.99, 1.71, 1.72], [4.75, 4.26, 9.96], [8.82, 3.68, 8.0], [8.33, 7.61, 3.74], [2.54, 5.64, 2.78], [0.09, 8.2, 2.1], [4.18, 0.34, 2.36], [9.21, 9.63, 7.44], [6.54, 4.69, 7.29], [5.37, 7.54, 3.79], [0.61, 6.99, 4.54], [8.34, 0.91, 9.43], [1.57, 5.39, 8.65], [1.38, 3.22, 3.23], [3.36, 1.79, 8.73], [3.33, 9.11, 0.91], [1.12, 10.43, 1.73], [0.84, 10.09, 9.33], [3.77, 2.49, 4.28], [10.03, 1.43, 4.43], [5.14, 6.94, 8.14], [2.65, 8.1, 3.25], [5.04, 6.02, 1.89], [2.1, 4.08, 0.41], [6.63, 9.4, 2.32], [6.72, 2.8, 4.16], [7.91, 9.6, 5.41], [0.35, 5.66, 1.61], [9.17, 3.83, 4.72], [9.27, 9.26, 0.13], [0.89, 7.71, 10.1], [9.12, 0.08, 2.63], [2.38, 10.06, 6.89], [5.33, 10.21, 7.91], [1.99, 4.53, 5.17], [7.81, 1.42, 6.38], [1.01, 2.91, 8.79], [8.83, 7.04, 6.37], [10.1, 5.19, 9.88], [4.12, 9.46, 5.29], [7.19, 5.76, 9.66], [5.4, 8.14, 10.47], [6.5, 2.4, 8.63], [4.94, 1.88, 6.64], [7.51, 8.46, 8.7], [3.33, 7.19, 5.99], [7.86, 6.88, 1.36], [1.89, 1.95, 6.2], [4.38, 5.23, 4.43], [5.64, 0.65, 4.48], [1.02, 7.77, 7.02], [6.17, 8.01, 6.23], [6.97, 5.59, 4.99], [2.99, 6.3, 0.19], [7.72, 4.47, 2.46], [0.02, 4.74, 6.69], [7.5, 3.52, 10.48], [10.1, 1.42, 7.16], [2.0, 10.52, 4.05], [3.08, 8.41, 8.81], [9.77, 3.21, 1.57]], "Zr": [[1.95, 8.71, 5.27], [1.89, 5.84, 6.66], [0.52, 3.14, 5.19], [8.4, 4.96, 6.26], [5.23, 5.84, 6.2], [3.01, 3.8, 8.98], [8.53, 2.51, 3.02], [3.51, 0.94, 5.46], [6.14, 9.24, 4.46], [1.36, 1.09, 8.04], [8.56, 5.07, 0.63], [8.63, 8.77, 2.02], [5.24, 2.12, 2.84]]}}, "density": {"method": "The volume that VASP's r²SCAN+rVV10 gave after the learned potential's quench.", "known_error": "It was 4% from the measured density (root mean square) in 45 oxide glasses and dense films.", "g_per_cm3": 4.72}, "thermal_conductivity": {"method": "Calculated by the harmonic theory of Allen and Feldman, in r²SCAN+rVV10 without spin, by our plane-wave PAW DFT code. That relaxed the cell's atoms again at its volume, to 0.003 eV/Å, and found its force constants by perturbation theory, at 500 eV and Γ. They were interpolated to 4×4×4 wavevectors, with the long-ranged forces of the Born charges. A mode's diffusivity sums its couplings to the others by the heat flux, and we gave that sum's delta function a Gaussian's standard deviation of 1.3 meV, which is four spacings of the lower half of the modes. The modes have Bose–Einstein statistics, and the structure is frozen at every temperature. Anharmonicity, the long free paths of sound waves, any electrons' heat and a film's interfaces are left out.", "known_error": "It usually reads low, and it failed its check on films. For about 55 bulk oxide glasses at room temperature, it gave a median 0.8 of the measured value, and 0.65 to 1.1 for eight in ten. About a quarter of those were measured as diffusivities, which we multiplied by our own heat capacities. For 19 oxide and nitride films the median was 0.8 too, but that range was 0.5 to 1.6, and it predicted the changes between one laboratory's films no better than assuming none. In–Zn and In–Ga–Zn oxides read 0.45 to 0.75, and no oxide of Hf or Zr could be checked. Other temperatures are nearly unchecked, and the cold values can be much lower still, as Si₃N₄'s was at 100 K.", "at_300_k_w_per_m_k": 1.09, "along_x_y_and_z_at_300_k_w_per_m_k": [1.09, 1.04, 1.15], "by_temperature_w_per_m_k": {"100 K": 0.447, "150 K": 0.68, "200 K": 0.86, "250 K": 0.994, "300 K": 1.09, "400 K": 1.21, "500 K": 1.28, "600 K": 1.33}}, "dielectric_response": {"method": "Perturbation theory in r²SCAN+rVV10 by our DFT code, on a shifted 2×2×2 mesh, with the ions' part from the harmonic modes at Γ. One soft mode can dominate that part in a cell.", "known_error": "These weren't themselves checked against measurements. In 356 oxide cells both constants were a median 2% above those of a method in VASP, whose static constant erred by about 25% against measured oxides. That one was 1.6 to 1.8 times too high for five of nine films with much La or Zr, and only 0.4 to 0.6 of the four highest measured constants, those of Nb₂O₅, SrTa₂O₆, LaLuO₃ and a bismuth borate.", "electronic_dielectric_constant": 3.66, "static_dielectric_constant": 13.4, "mean_born_charges_e": {"Al": 3.0, "Hf": 4.4, "O": -2.18, "Zr": 4.79}}, "run_times": ["r²SCAN+rVV10 relaxation, perturbation theory with a field and Allen–Feldman sums in our DFT code (103 atoms): 585 s on 16 vCPUs (AMD EPYC)."]}